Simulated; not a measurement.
{"formula": "SrSn2S4", "space_group": "Pnma", "property": "refractive index and optical absorption", "method": {"name": "r²SCAN+rVV10 by independent particles, moved to HSE06's gap, without excitons, local fields, phonons or spin–orbit coupling", "program": "dft", "known_error": "In our tests on 54 crystals with direct gaps over 1.2 eV, it missed the refractive index measured below the gap by 3% on average, while Abbe numbers were about a quarter too high, and absorption near the edge was often only half the measured."}, "notes": ["The onsets share the error of HSE06's gap. In our tests on 150 semiconductors to which it gave 1 to 4 eV, HSE06 missed the measured gap by 0.3 eV on average, and was up to about 1 eV too narrow in ionic ones.", "Coordinates of k are in the reciprocal axes of the conventional cell.", "The remaining notes are on the crystal's structure and ground state.", "The gap in r²SCAN+rVV10 is typically 20 to 30% too narrow, by our tests."], "structure": {"cell": {"a": 14.498, "b": 8.43, "c": 6.68}, "sites": [["Sr", "4c", 0.2281, 0.25, 0.4845], ["Sn", "4a", 0, 0, 0], ["Sn", "4c", 0.41, 0.25, 0.9112], ["S", "4c", 0.0621, 0.25, 0.7359], ["S", "4c", 0.4101, 0.25, 0.267], ["S", "8d", 0.1644, 0.5283, 0.2504]], "relaxed_in": "r²SCAN+rVV10", "starting_structure": "a calculated one from the Alexandria database"}, "values": {"refractive_index_at_long_wavelengths": 2.44, "electronic_permittivity": 5.95, "refractive_index_at_589_nm": 2.71, "refractive_index_at_589_nm_by_polarisation": {"along a": 2.65, "along b": 2.7, "along c": 2.78}, "birefringence_at_long_wavelengths": 0.125, "birefringence_at_589_nm": 0.136, "abbe_number": null, "onset_of_direct_absorption_at_1_per_μm_eV": 2.3, "onset_above_band_gap_eV": 0.25, "onset_of_direct_absorption_at_10_per_μm_eV": 2.56, "direct_absorption_at_589_nm_per_μm": 0, "efficiency_of_an_ideal_solar_cell_0.5_μm_thick_by_direct_absorption_percent": 14.6}, "ground_state": {"method": "r²SCAN+rVV10", "program": "dft", "energy_above_hull_meV_per_atom": 83, "magnetic_order": "none"}, "notes_on_the_results": {"notes": ["Every transition is moved up by 0.53 eV, which makes the least direct gap 2.23 eV, as in HSE06. The band gap in HSE06 is 2.06 eV, and without phonons nothing is absorbed between the two.", "The transition across r²SCAN+rVV10's least direct gap, at a point near k = (0.2, 0, 0.24), is weak: its Kane energy 2|p|²/m is 0.05 eV, as a mean over polarisations (0.00 along a, 0.16 along b and 0.00 along c). The first transition at that point whose mean Kane energy is 1 eV or more lies 1.63 eV higher.", "Some polarisation reaches 1 per μm at 2.23 eV, and at 2.39 eV all of them do, a spread of 0.16 eV. By axis, it is first reached at 2.34 eV along a, 2.23 eV along b and 2.39 eV along c.", "Up to 9 eV, the mean ε₂, smoothed by 0.1 eV, has peaks of 2.8 at 2.7 eV, 8.7 at 4.5 eV and 8.4 at 5.9 eV.", "The mean index rises by 0.2953 from 656 to 486 nm, for an Abbe number of 5.8, which doesn't count, since the crystal absorbs at or near those wavelengths.", "Sunlight (AM1.5G) offers 13.4 mA/cm² above the band gap of 2.06 eV, of which a film 500 nm thick on a mirror, with no reflection at its front, absorbs 9.1 by direct transitions. With only the radiative loss of a perfect absorber with that gap, a film's efficiency would be 14.6%."]}, "run_times": {"this_property": ["HSE06 single point with band energies (28 atoms, 12 k-points, bands at 9 k-points): 45 s on 32 vCPUs (AMD EPYC).", "r²SCAN+rVV10 single point with independent-particle optics (28 atoms, 24 k-points, 12-point k-mesh for the optics, 287 bands, k·p interpolation between the k-points): 62 s on 16 vCPUs (AMD EPYC).", "r²SCAN+rVV10 single point with independent-particle optics (28 atoms, 24 k-points, 1 k-point for the optics, 72 empty bands): 27 s on 16 vCPUs (AMD EPYC).", "Together these used 48 vCPU-minutes."]}}